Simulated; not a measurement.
{"formula": "FeAsTe", "space_group": "P2_1/c", "property": "quasiparticle band gap", "method": {"name": "G₀W₀ from r²SCAN with the DFT code's correction for the incomplete basis, without phonons or spin–orbit coupling, but for the values that name the coupling", "program": "The DFT code, with the basis correction from", "known_error": "In our tests on 9 compounds of Fe, Co or Ni, G₀W₀ from r²SCAN with the basis correction and the self-energy's diagonal alone missed 9 measured band gaps by 0.3 eV on average (by 35% in the median) and by 0.4 at worst, and was too wide in 8 and too narrow in 1. Spin–orbit coupling was included in 7 of those tests."}, "notes": ["If the gap lies between d levels of Fe, it is among the least sure in GW, and can change by over 0.5 eV with the functional that GW starts from.", "For the gap with spin–orbit coupling, each band edge is moved as the coupling moves it in r²SCAN.", "Coordinates of k are in the reciprocal axes of the conventional cell."], "caution": "Some of these results are doubtful; see the notes after them.", "values": {"band_gap_eV": 0.95, "gap_type": "indirect, but nearly direct", "valence_top_at": "zone-boundary point k = (0.5, 0, 0)", "conduction_bottom_at": "zone-boundary point k = (0.5, 0.5, −0.5)", "least_direct_gap_eV": 1.01, "least_direct_gap_at": "zone-boundary point k = (0.5, 0, 0)", "numerical_error_eV": 0.25, "quasiparticle_weight_at_valence_top": 0.69, "quasiparticle_weight_at_conduction_bottom": 0.69, "gap_between_the_same_states_in_r²SCAN_eV": 0.95, "gap_between_the_same_states_with_bare_exchange_eV": 8.5, "band_gap_with_spin_orbit_eV": 0.93, "gap_type_with_spin_orbit": "indirect", "least_direct_gap_with_spin_orbit_eV": 1.0}, "structure": {"cell": {"a": 6.202, "b": 6.102, "c": 6.227, "beta": 114.13}, "sites": [["Fe", "4e", 0.2146, 0.0094, 0.2077], ["As", "4e", 0.143, 0.1478, 0.8376], ["Te", "4e", 0.3464, 0.6285, 0.1342]], "relaxed_in": "r²SCAN", "starting_structure": "a calculated one from the Materials Project"}, "ground_state": {"method": "r²SCAN", "program": "dft", "energy_above_hull_meV_per_atom": 0, "band_gap_eV": 0.93, "band_gap_with_spin_orbit_eV": 0.92, "magnetic_order": "none"}, "notes_on_the_results": {"notes": ["Other k-points, in another valley or along a flat band, lie so near an edge in energy that whether the gap is direct is too close to tell. Taken at face value, the valence band is 0.01 eV lower at the zone-boundary point k = (0, 0.5, 0.5) than at the zone-boundary point k = (0.5, 0, 0).", "In r²SCAN the conduction-band bottom lies elsewhere, at the zone-boundary point k = (0.5, 0, 0). G₀W₀ puts the band there 0.05 eV above its own bottom.", "On 32 k-points, with the screening and the empty bands cut off at 100 eV, G₀W₀'s gap is an unconverged 1.22 eV between the final edge states. Extrapolating the mesh, from 16 and 32 points, changes that by −0.01 eV. The DFT code's own correction for the incomplete basis, taken from two further runs on that finer mesh, one without it and one with it and with the program's own choice of bands and screening cutoff, changes it by −0.25 eV. The numerical error is about ±0.25 eV, mostly from the basis. The basis's share of that error isn't measured for this crystal, but is taken as 40% of the correction, and at least 0.25 eV.", "The compact d levels of Fe converge very slowly with the basis in GW, so where they form a band edge, the gap rests on the DFT code's correction for that basis, and may be off by a few tenths of an eV.", "Spin–orbit coupling changes r²SCAN's gap by under 0.02 eV.", "As is usual, this G₀W₀ takes only the self-energy's diagonal, and linearises the quasiparticle equation. The weights Z are from the runs without the basis correction.", "The DFT code gives the quasiparticle levels and their correction for the basis, and our own scripts extrapolate them in k-points and interpolate them onto a denser mesh of k-points."]}, "run_times": {"this_property": ["G₀W₀@r²SCAN quasiparticle energies with their ground state (12 atoms, 16 k-points, 582 bands, 100 eV screening cutoff): 50 s on 4 vCPUs (Intel Xeon).", "G₀W₀@r²SCAN quasiparticle energies with their ground state (12 atoms, 32 k-points, 582 bands, 100 eV screening cutoff): 28 s on 16 vCPUs (AMD EPYC).", "r²SCAN single point with band energies (12 atoms, 5×5×5 k-mesh, bands at 9 k-points): 17 s on 4 vCPUs (AMD EPYC).", "G₀W₀@r²SCAN quasiparticle energies without the basis correction, with their ground state (12 atoms, 32 k-points, 582 bands, 100 eV screening cutoff): 32 s on 16 vCPUs (Intel Xeon).", "G₀W₀@r²SCAN quasiparticle energies with the basis correction, with their ground state (12 atoms, 32 k-points, 407 bands, 101 eV screening cutoff): 40 s on 16 vCPUs (Intel Xeon).", "r²SCAN+SOC single point with band energies (12 atoms, 72 k-points, with a search for the band edges over many further k-points): 25 s on 16 vCPUs (AMD EPYC).", "Together these used 38 vCPU-minutes."]}}